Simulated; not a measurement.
{"formula": "Al2SiO4F2", "space_group": "Pnma", "property": "dielectric response", "method": {"name": "r²SCAN perturbation theory, at 0 K", "program": "dft", "known_error": "In our tests against measurements, in r²SCAN, electronic permittivities of main-group and closed-shell compounds were typically 4% too high (65 crystals), and static ones under 20 were 4% off (85, mostly measured at room temperature)."}, "notes": ["The indices and the reflectance, at normal incidence, hold well below the gap and above the vibrations, and the polarisability is by Clausius and Mossotti's relation. A single permittivity is a mean over directions, and the single index and the reflectance follow from the mean electronic permittivity. The principal indices are listed lowest first, and the birefringence is their spread.", "Tensors have x along a and y in the plane of a and b, and a Born tensor is that of the atom at its site's listed position, with a row for each direction of the field. An element's sites are numbered in the structure's order.", "The listed frequencies are harmonic, at Γ and transverse, with each degenerate set given once. Stability away from Γ wasn't calculated.", "The remaining notes are on the crystal's structure and ground state.", "The gap in r²SCAN is typically 20 to 30% too narrow, by our tests."], "structure": {"cell": {"a": 8.796, "b": 8.392, "c": 4.652}, "sites": [["Al", "8d", 0.1306, 0.0829, 0.0966], ["Si", "4c", 0.4402, 0.25, 0.8976], ["O", "4c", 0.0317, 0.25, 0.296], ["O", "4c", 0.2559, 0.25, 0.9578], ["O", "8d", 0.0108, 0.5922, 0.2107], ["F", "8d", 0.2476, 0.5569, 0.9023]], "relaxed_in": "r²SCAN", "starting_structure": "a measured one from the Crystallography Open Database"}, "values": {"static_permittivity": 6.51, "electronic_permittivity": 2.58, "ionic_permittivity": 3.92, "refractive_index": 1.61, "principal_refractive_indices": [1.603, 1.606, 1.613], "birefringence": 0.01, "reflectance_below_the_gap": 0.054, "electronic_polarisability_Å3_per_formula_unit": 7.08, "static_permittivity_tensor": [[6.57, 0, 0], [0, 6.58, 0], [0, 0, 6.37]], "electronic_permittivity_tensor": [[2.58, 0, 0], [0, 2.6, 0], [0, 0, 2.57]], "born_charges_e": [{"site": "Al", "mean": 3.04, "tensor": [[3.04, 0.08, 0], [0.04, 3.12, -0.16], [-0.06, 0.1, 2.96]]}, {"site": "Si", "mean": 3.28, "tensor": [[3.31, 0, 0.01], [0, 3.18, 0], [-0.07, 0, 3.34]]}, {"site": "O1", "mean": -1.8, "tensor": [[-1.58, 0, 0.62], [0, -1.69, 0], [0.63, 0, -2.15]]}, {"site": "O2", "mean": -1.77, "tensor": [[-2.44, 0, 0.36], [0, -1.59, 0], [0.37, 0, -1.27]]}, {"site": "O3", "mean": -1.78, "tensor": [[-1.52, 0.05, -0.29], [0.02, -2.05, -0.48], [-0.3, -0.45, -1.77]]}, {"site": "F", "mean": -1.11, "tensor": [[-1.16, -0.16, 0.33], [-0.16, -1.02, 0.19], [0.32, 0.18, -1.15]]}], "infrared_active_frequencies_cm-1": [179, 182, 215, 267, 294, 295, 307, 311, 331, 341, 366, 377, 386, 421, 437, 454, 457, 473, 473, 484, 507, 529, 554, 560, 585, 591, 607, 611, 618, 678, 706, 710, 859, 865, 877, 897, 919, 942, 1003], "permittivity_that_each_adds": [0.05, 0.03, 0.01, 0.11, 0.11, 0.02, 0.1, 0.01, 0.11, 0.04, 0.05, 0.05, 0.21, 0.03, 0.52, 0.29, 0.23, 0.31, 0.06, 0.03, 0.18, 0.02, 0.03, 0.07, 0.02, 0.05, 0.23, 0.18, 0.12, 0.0, 0.0, 0.0, 0.19, 0.21, 0.17, 0.03, 0.01, 0.01, 0.01], "other_optical_frequencies_cm-1": [154, 166, 173, 189, 191, 235, 240, 242, 245, 250, 265, 268, 277, 286, 288, 290, 297, 307, 317, 333, 335, 354, 358, 370, 374, 381, 403, 424, 436, 444, 455, 474, 474, 484, 488, 492, 493, 498, 498, 513, 520, 536, 546, 563, 564, 582, 592, 603, 615, 620, 634, 640, 645, 687, 691, 692, 711, 860, 865, 908, 925, 931, 940, 986, 1010, 1012], "highest_polar_longitudinal_frequency_cm-1": 1052}, "measured": ["Measured: refractive index 1.6 (topaz, at 589 nm).", "Measured: refractive index 1.62 (topaz, at 589 nm, mean index).", "Measured: refractive index 1.61 (topaz, mean of principal indices).", "Measured: size of the birefringence 0.01 (topaz, white/blue gem).", "Measured: static permittivity 6.56 (topaz, slowly varying field)."], "ground_state": {"method": "r²SCAN", "program": "dft", "energy_above_hull_meV_per_atom": 0, "magnetic_order": "none"}, "notes_on_the_results": {"notes": ["Of the 3.92 that the ions add to the mean permittivity, 0.52 comes from the vibration at 437 cm⁻¹ (kinetic energy 48% O and 43% Al). The lowest vibration that adds 0.1 or more is at 267 cm⁻¹ (71% F and 17% O), and adds 0.11. The polar vibrations' mean frequency, weighted by what each adds and taken over inverse squares, is 455 cm⁻¹. That leaves out those under 267 cm⁻¹, which together add only 0.09.", "The lowest optical vibration's kinetic energy is 81% F and 11% Al, and the highest one's 61% O and 32% Si.", "The structure's symmetry forbids piezoelectricity."]}, "run_times": {"this_property": ["r²SCAN DFPT Γ-point phonons, permittivity and Born charges with their ground state (36 atoms, 45 k-points, further k-points of its own for the field's response): 70 s on 16 vCPUs (AMD EPYC)."]}}